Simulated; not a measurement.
{"formula": "PtGeTe", "space_group": "Pbca", "property": "electric field gradients and quadrupole couplings", "method": {"name": "r²SCAN", "program": "dft", "known_error": "In our tests on 74 crystals, 83 quadrupole couplings of various elements lay typically 10% from the measured ones, and within 25% four times in five, though small ones can be far off."}, "notes": ["The gradients are for atoms at rest. Vzz is the tensor's principal value of largest size. A coupling is the size of eQVzz/h, for the isotope's tabulated quadrupole moment Q (Stone, IAEA, INDC(NDS)-0833, 2021).", "Spin–orbit coupling is left out, which can move the gradients at and beside Pt and Te. In our tests it moved some heavy elements' by next to nothing, and Bi's in Bi₂Se₃ by over half."], "caution": "The crystal's structure or ground state is in some doubt; see the notes after the results.", "structure": {"cell": {"a": 6.292, "b": 6.395, "c": 12.688}, "sites": [["Pt", "8c", 0.0161, 0.182, 0.1189], ["Ge", "8c", 0.1322, 0.6739, 0.5625], ["Te", "8c", 0.1188, 0.0729, 0.3238]], "relaxed_in": "r²SCAN", "starting_structure": "a guess, made by putting other elements into another crystal's structure, and relaxing or resizing it with learned potentials"}, "values": {"sites": {"Pt": {"Vzz_1e21_V_per_m2": null}, "Ge": {"Vzz_1e21_V_per_m2": 11.8, "asymmetry": 0.34, "Vzz_axis": "towards a neighbouring Te", "isotope": "73Ge", "quadrupole_coupling_size_MHz": 56.1, "highest_NQR_line_MHz": 9.27}, "Te": {"Vzz_1e21_V_per_m2": 6.28, "asymmetry": 0.58}}}, "ground_state": {"method": "r²SCAN", "program": "dft", "energy_above_hull_meV_per_atom": 0, "magnetic_order": "none"}, "notes_on_the_results": {"notes": ["In 10²¹ V/m², Vzz comes out as +5.38 (asymmetry 0.40) at Pt. That isn't given as a value, since it's what is left of large parts that cancel, on which our codes have disagreed.", "By Löwdin's projections, Ge's p orbital along the axis of Vzz holds 0.74 electrons, and the two across it 0.94 each on average. These counts move charge from anions to cations, so they compare only between sites with like neighbours, and to about 0.03 electron. In our tests such counts followed large changes of a gradient, but not always those of about 10%.", "The remaining notes are on the crystal's structure and ground state.", "Only estimates put some other structures of this formula higher, so one may still be lower. They rest on stored DFT results in the DFT code's r²SCAN+rVV10, shifted by a fit to the scale of the DFT code's r²SCAN. Only the shift depends on structures that a learned potential relaxed.", "The ground state's band edges weren't searched for again with spin–orbit coupling, so its gap with that may be too wide.", "Without spin–orbit coupling, a narrow gap in r²SCAN of a compound of Sb, Te, Hg or Tl can be too wide as well as too narrow."]}, "run_times": {"this_property": ["r²SCAN single point with electric field gradients (24 atoms, 72 k-points): 44 s on 4 vCPUs (Intel Xeon).", "r²SCAN single point (24 atoms, 72 k-points): 1.9 min on 4 vCPUs (Intel Xeon).", "Together these used 10 vCPU-minutes."]}}